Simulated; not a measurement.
{"formula": "K3Y3ZrS8", "space_group": "R-3m", "property": "Bader charges", "method": {"name": "r²SCAN+rVV10, with Bader's analysis of the density", "program": "our DFT code", "known_error": "In our tests on over 100 crystals, our DFT code's and VASP's mean charges of an element differed by 0.01 e in the median, and by about 0.3 e at most, in perchlorates, where our DFT code's match a calculation with all the electrons."}, "notes": ["Sites are numbered by element in the order of the structure's list, and are given only where an element's atoms differ by 0.05 e or more.", "A Bader charge is not an oxidation state: in a salt it's usually smaller, and in an alloy it also counts how the atoms share the space.", "Our own script averages the atoms' charges, and gives any maximum of the density on a bond between two like atoms of a non-metal or metalloid to those atoms.", "The remaining notes are on the crystal's structure and ground state.", "The gap in r²SCAN+rVV10 is typically 20 to 30% too narrow, by our tests."], "values": {"mean_charges_e": {"K": 0.82, "Y": 2.03, "Zr": 2.24, "S": -1.35}, "charges_of_unlike_sites_e": {"S1": -1.41, "S2": -1.33}, "mean_basin_volumes_Å3": {"K": 21.1, "Y": 14.4, "Zr": 12.6, "S": 33.4}}, "structure": {"cell": {"a": 7.884, "c": 22.132}, "sites": [["K", "9d", 0.5, 0, 0.5], ["Y", "9e", 0.5, 0, 0], ["Zr", "3a", 0, 0, 0], ["S", "6c", 0, 0, 0.2655], ["S", "18h", 0.1585, 0.8415, 0.0653]], "relaxed_in": "r²SCAN+rVV10", "starting_structure": "a calculated one from the Alexandria database"}, "ground_state": {"method": "r²SCAN+rVV10", "program": "our DFT code", "energy_above_hull_meV_per_atom": 0, "magnetic_order": "none"}, "notes_on_the_results": {"notes": ["The basins leave out 3% of the cell, where the density is under 0.001 electrons per bohr³."]}, "run_times": {"this_property": ["Our DFT code, r²SCAN+rVV10 single point with Bader charges (15 atoms, 100 k-points): 36 s on 4 vCPUs (AMD EPYC)."]}}